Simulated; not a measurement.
{"formula": "Fe3Pd4", "space_group": "C2/m", "property": "electric field gradients and quadrupole couplings", "method": {"name": "r²SCAN", "program": "our DFT code", "known_error": "In our tests on 74 crystals, none a known magnet or with a U, 83 quadrupole couplings lay typically 10% from the measured ones, but small ones can be far off, and in four salts with nearly degenerate d orbitals Fe's Mössbauer splittings were mostly 1.6 to 3 times too large."}, "notes": ["The gradients are for atoms at rest. Vzz is the tensor's principal value of largest size. A coupling is the size of eQVzz/h, for the isotope's tabulated quadrupole moment Q (Stone, IAEA, INDC(NDS)-0833, 2021). A site's number counts its element's sites in the structure's order.", "The gradients are those of the magnetic state, whose order, uneven filling of the orbitals or slight distortion can give a site a gradient or an asymmetry that the structure's symmetry forbids. Where it makes a site's atoms differ, the largest is given. An NQR line leaves out the hyperfine field of that order, which would split it.", "The remaining notes are on the crystal's structure and ground state.", "r²SCAN puts the magnetic metals Cr, Fe and Co too low in energy beside many of their compounds, so one that has been made can seem unstable, most of all where that element is among its competing phases.", "r²SCAN can give a metal moments that are too large, or that the real one lacks, and can choose the wrong order."], "caution": "Some of these results are doubtful; see the notes after them.", "structure": {"cell": {"a": 8.71, "b": 3.814, "c": 5.893, "beta": 94.54}, "sites": [["Fe", "2a", 0, 0, 0], ["Fe", "4i", 0.2748, 0, 0.857], ["Pd", "4i", 0.1456, 0, 0.4151], ["Pd", "4i", 0.4346, 0, 0.2645]], "relaxed_in": "r²SCAN", "starting_structure": "a calculated one from the Alexandria database"}, "values": {"sites": {"Fe1": {"Vzz_1e21_V_per_m2": -2.4, "asymmetry": 0.02}, "Fe2": {"Vzz_1e21_V_per_m2": 1.64, "asymmetry": 0.41}, "Pd1": {"Vzz_1e21_V_per_m2": -2.75, "asymmetry": 0.88, "Vzz_axis": "at 68° to its shortest bond (to Fe)", "isotope": "105Pd", "quadrupole_coupling_size_MHz": 43.9, "highest_NQR_line_MHz": 11.8}, "Pd2": {"Vzz_1e21_V_per_m2": -0.93, "asymmetry": 0.51, "Vzz_axis": "at 81° to its shortest bond (to Fe)", "isotope": "105Pd", "quadrupole_coupling_size_MHz": 14.9, "highest_NQR_line_MHz": 4.27}}}, "ground_state": {"method": "r²SCAN", "program": "our DFT code", "energy_above_hull_meV_per_atom": 34, "magnetic_order": "ferromagnetic"}, "notes_on_the_results": {"notes": ["By Löwdin's projections, Pd1's d orbitals hold 9.38 electrons, and dxy + dx²−y² − (dxz + dyz)/2 − dz² is 0.00, with z along the axis of Vzz; Pd2's d orbitals hold 9.34 electrons, and dxy + dx²−y² − (dxz + dyz)/2 − dz² is 0.00, with z along the axis of Vzz. These counts move charge from anions to cations, so they compare only between sites with like neighbours, and to about 0.03 electron. A positive imbalance makes Vzz more positive, but uneven p orbitals, which aren't counted, often outweigh it.", "The gradient at Pd1 and Pd2 is what is left of large parts that cancel. In our repeats of gradients over 0.3 × 10²¹ V/m² that passed our other checks, our DFT code's and VASP's sizes differed by over a quarter at 3 of 36 sites of Pd and 12 of 55 of Pt.", "At Fe1 and Fe2, a coarser mesh of k-points may change the gradient by up to a quarter, or by 0.04 × 10²¹ V/m² where it is small.", "Where the asymmetry is near 1, Vzz's sign and axis say little."]}, "run_times": {"this_property": ["Our DFT code, r²SCAN single point with electric field gradients, 2 runs (7 atoms, spin-polarised): 68 s (1,944 k-points) and 2.7 min (4,200 k-points) on 16 vCPUs (AMD EPYC).", "Our DFT code, r²SCAN single point (7 atoms, 960 k-points, spin-polarised): 55 s on 16 vCPUs (AMD EPYC).", "Together these used 77 vCPU-minutes."]}}